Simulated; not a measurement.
{"material": "Zr₂Rh on Ge(110)", "family": "metallic compounds on silicon and germanium", "design": {"semiconductor": "Ge", "face": "(110)", "contact": "Zr2Rh"}, "name": "Zr₂Rh on Ge(110)", "semiconductor": "Ge", "semiconductor_face": "(110)", "contact": "Zr2Rh", "contact_structure": "relaxed from COD 1524522", "contact_space_group": "I4/mcm", "spin": "none, so any magnetic order is left out", "terminating_element": null, "segregated_element": null, "method": "Periodic cells of alternating semiconductor and contact, each with two interfaces and its own orientation of the contact, which takes the strain. The learned potential PET-MAD chose each cell's endings and arrangement. Our DFT code then relaxed all but the semiconductor's middle in r²SCAN (PAW, 480 eV). A barrier joins r²SCAN's Fermi level to the bulk's HSE06 band edges through the electrostatic potential in that middle, with spin–orbit coupling in the valence edge. It and the interface energy are means of the cell's two interfaces. The interface energy is against the bulk semiconductor and the strained contact, whose strain energy is the learned potential's, at the chemical potentials given, which are in the middle of any range that is left free, and against the pure element for any added atoms. That with no reservoir has each cell at the potentials that favour it least, of those that the two crystals allow. A relaxation has settled once its forces are under 0.12 eV/Å and the next step promises under 0.03 eV, or once they are under 0.35 eV/Å and two steps have gained under 0.03 eV.", "check_against_measurements": {"summary": "This method failed its comparison with measurements on such contacts. Against published barriers of 12 compound contacts on Si and Ge, half of them sputtered nitrides and most with one reading, it was 0.30 eV off (root mean square). The difference between two contacts was 0.36 eV off, which is worse than the 0.26 eV of predicting none, and had the right sign in only 7 of 18 pairs that differ by 0.2 eV or more. Three of the nitrides, including the worst miss, had an amorphous layer at the interface, which the calculation lacks, but it fails without them too. SiGe and interface energies are unchecked. So these values are this method's, and aren't known to be a real contact's.", "properties": {}}, "known_limit": "In the comparison with measurements, six of the seven contacts on Ge whose electron barriers were calculated under 0.35 eV measure 0.49 to 0.60 eV. So a low calculated electron barrier on Ge, or a high one for holes, is probably not a real contact's.", "notes": ["every interface is clean and at 0 K; the search lets the outer 3 to 4 Å of each crystal mix, which for a reactive metal can take up most or all of the contact, as that may be only 11 Å thick", "the search is short and can miss the lowest arrangement, and the barriers have no image lowering or band bending", "the k-mesh is shifted to leave out the zone's centre, so states at a band's very edge aren't sampled; a negative barrier means that the Fermi level lies in the band, and its size is rough", "VASP supplied the band edges' small steps from the k-mesh to the true extrema, and the spin–orbit shift"], "caution": "Some of these results are doubtful; see the notes after them.", "electron_barrier_eV": 0.56, "hole_barrier_eV": 0.09, "hse06_band_gap_eV": 0.65, "interface_energy_J_per_m2": -0.14, "interface_energy_with_no_reservoir_J_per_m2": -0.07, "values_are": "means over the cells", "cells_without_a_result": 0, "barrier_standard_error_eV": 0.08, "barrier_standard_error_is": "from the 0.14 eV by which such a contact's cells usually scatter", "chemical_potentials_against_the_elements_eV": {"Ge": 0.0, "Zr": -0.44, "Rh": -0.89}, "cells": [{"contact_face": "(100)", "contact_strains_percent": [3.1, 0.3], "area_angstrom2": 113.9, "formula": "Ge125Rh24Zr48", "electron_barrier_eV": 0.54, "hole_barrier_eV": 0.11, "interface_energy_J_per_m2": -0.23, "depth_of_the_deepest_atom_whose_bonding_differs_from_the_bulks_angstrom": 4.2, "k_mesh": [6, 2, 1], "largest_force_eV_per_angstrom": 0.103, "relaxation_settled": true, "thickest_mixed_layer_angstrom": 3.7, "contact_atoms": 72, "contact_atoms_over_3.6_angstrom_from_the_semiconductors": 29, "structure_from_the_learned_potential": {"lattice_angstrom": [[0.0, 5.676, 0.0], [-20.067, 0.0, 0.0], [-6.344, -2.169, 36.716]], "species": ["Rh", "Rh", "Rh", "Rh", "Rh", "Rh", "Zr", "Zr", "Zr", "Zr", "Zr", "Zr", "Zr", "Zr", "Zr", "Zr", "Zr", "Zr", "Rh", "Rh", "Rh", "Rh", "Rh", "Rh", "Ge", "Ge", "Ge", "Ge", "Ge", "Ge", "Ge", "Ge", "Ge", "Ge", "Ge", "Ge", "Ge", "Zr", "Ge", "Zr", "Ge", "Ge", "Ge", "Ge", "Ge", "Ge", "Ge", "Ge", "Ge", "Ge", "Ge", "Ge", "Ge", "Ge", "Ge", "Ge", "Ge", "Ge", "Ge", "Ge", "Ge", "Ge", "Ge", "Ge", "Ge", "Ge", "Ge", "Ge", "Ge", "Ge", "Ge", "Ge", "Ge", "Ge", "Ge", "Ge", "Ge", "Ge", "Ge", "Ge", "Ge", "Ge", "Ge", "Ge", "Ge", "Ge", "Ge", "Ge", "Ge", "Ge", "Ge", "Ge", "Ge", "Ge", "Ge", "Ge", "Ge", "Ge", "Ge", "Ge", "Ge", "Ge", "Ge", "Ge", "Ge", "Ge", "Ge", "Ge", "Ge", "Ge", "Ge", "Ge", "Ge", "Ge", "Ge", "Ge", "Ge", "Ge", "Ge", "Ge", "Ge", "Ge", "Ge", "Ge", "Ge", "Ge", "Ge", "Ge", "Ge", "Ge", "Ge", "Ge", "Ge", "Ge", "Ge", "Ge", "Ge", "Ge", "Zr", "Ge", "Zr", "Ge", "Ge", "Ge", "Ge", "Zr", "Ge", "Ge", "Zr", "Ge", "Zr", "Zr", "Ge", "Ge", "Ge", "Zr", "Zr", "Zr", "Zr", "Ge", "Ge", "Rh", "Rh", "Rh", "Rh", "Rh", "Rh", "Zr", "Zr", "Zr", "Zr", "Zr", "Zr", "Zr", "Zr", "Zr", "Zr", "Zr", "Zr", "Rh", "Rh", "Rh", "Rh", "Rh", "Rh", "Zr", "Zr", "Zr", "Zr", "Zr", "Zr", "Zr", "Zr", "Zr", "Zr", "Zr", "Zr"], "cartesian_positions_angstrom": [[-10.91, 3.4, -15.68], [-10.872, 0.56, -15.668], [-4.111, 0.549, -15.618], [-17.545, 0.586, -15.559], [-4.124, 3.396, -15.573], [-17.553, 3.414, -15.57], [-6.559, 1.951, -14.709], [-15.199, 4.829, -14.637], [-19.814, 1.995, -14.592], [-1.844, 4.849, -14.588], [-13.161, 1.99, -14.54], [-8.581, 4.821, -14.519], [-11.936, 4.842, -13.531], [-9.738, 2.024, -13.537], [-3.074, 2.008, -13.374], [-18.565, 4.824, -13.327], [-5.398, 4.755, -13.349], [-16.307, 2.003, -13.272], [-0.788, 3.438, -12.196], [-0.843, 0.583, -12.178], [-13.907, 3.426, -12.123], [-14.02, 0.569, -12.055], [-7.52, 3.37, -11.997], [-7.886, 0.549, -12.136], [-5.584, 1.772, -12.276], [-18.813, 1.938, -12.075], [-11.965, 1.926, -12.029], [-2.914, 4.798, -12.074], [-16.023, 4.834, -12.128], [-9.764, 4.608, -11.921], [-12.34, 4.857, -10.667], [-9.596, 2.161, -10.623], [-17.31, 3.38, -10.531], [-19.726, 4.874, -10.453], [-1.982, 1.946, -10.485], [-14.838, 2.025, -10.244], [-6.86, 4.924, -10.185], [-4.489, 3.206, -10.28], [-6.994, 1.78, -9.979], [-17.243, 0.564, -10.064], [-4.272, 0.342, -10.108], [-10.033, 2.848, -8.174], [-12.089, 4.271, -8.198], [-1.875, 2.775, -8.108], [-6.062, 2.912, -7.89], [-16.145, 4.442, -8.097], [-19.942, 4.194, -8.062], [-14.161, 2.938, -8.035], [-8.045, 4.334, -8.039], [-17.97, 2.689, -8.054], [-3.841, 4.324, -7.962], [-14.047, 1.419, -6.02], [-10.033, 1.419, -6.02], [-6.02, 1.419, -6.02], [-2.007, 1.419, -6.02], [-18.06, 1.419, -6.02], [-12.04, 0.0, -6.02], [-8.027, 0.0, -6.02], [-4.013, 0.0, -6.02], [0.0, 0.0, -6.02], [-16.053, 0.0, -6.02], [-12.04, 4.257, -4.013], [-8.027, 4.257, -4.013], [-4.013, 4.257, -4.013], [0.0, 4.257, -4.013], [-16.053, 4.257, -4.013], [-10.033, 2.838, -4.013], [-6.02, 2.838, -4.013], [-2.007, 2.838, -4.013], [-18.06, 2.838, -4.013], [-14.047, 2.838, -4.013], [-10.033, 1.419, -2.007], [-6.02, 1.419, -2.007], [-2.007, 1.419, -2.007], [-18.06, 1.419, -2.007], [-14.047, 1.419, -2.007], [-8.027, 0.0, -2.007], [-4.013, 0.0, -2.007], [0.0, 0.0, -2.007], [-16.053, 0.0, -2.007], [-12.04, 0.0, -2.007], [-8.027, 4.257, 0.0], [-4.013, 4.257, 0.0], [0.0, 4.257, 0.0], [-16.053, 4.257, 0.0], [-12.04, 4.257, 0.0], [-6.02, 2.838, 0.0], [-2.007, 2.838, 0.0], [-18.06, 2.838, 0.0], [-14.047, 2.838, 0.0], [-10.033, 2.838, 0.0], [-6.02, 1.419, 2.007], [-2.007, 1.419, 2.007], [-18.06, 1.419, 2.007], [-14.047, 1.419, 2.007], [-10.033, 1.419, 2.007], [-4.013, 0.0, 2.007], [0.0, 0.0, 2.007], [-16.053, 0.0, 2.007], [-12.04, 0.0, 2.007], [-8.027, 0.0, 2.007], [-4.013, 4.257, 4.013], [0.0, 4.257, 4.013], [-16.053, 4.257, 4.013], [-12.04, 4.257, 4.013], [-8.027, 4.257, 4.013], [-2.007, 2.838, 4.013], [-18.06, 2.838, 4.013], [-14.047, 2.838, 4.013], [-10.033, 2.838, 4.013], [-6.02, 2.838, 4.013], [-2.007, 1.419, 6.02], [-18.06, 1.419, 6.02], [-14.047, 1.419, 6.02], [-10.033, 1.419, 6.02], [-6.02, 1.419, 6.02], [0.0, 0.0, 6.02], [-16.053, 0.0, 6.02], [-12.04, 0.0, 6.02], [-8.027, 0.0, 6.02], [-4.013, 0.0, 6.02], [-12.102, 4.176, 7.919], [-1.938, 2.883, 7.925], [-7.996, 4.286, 7.927], [-18.062, 2.911, 8.023], [-6.011, 2.878, 7.963], [-4.034, 4.346, 8.173], [-11.876, 0.134, 9.683], [-15.974, 4.244, 8.102], [-10.01, 2.922, 7.923], [-0.001, 4.424, 8.264], [-9.479, 1.796, 10.013], [-14.038, 2.644, 8.27], [-1.929, 0.981, 9.618], [-6.886, 1.897, 10.042], [-4.308, 1.691, 10.58], [-7.954, 5.274, 10.155], [-17.869, 1.639, 10.133], [-2.588, 3.908, 10.563], [-15.976, -0.109, 10.285], [-13.805, 1.512, 10.963], [-10.593, 2.885, 12.229], [-13.083, 4.297, 11.235], [-0.041, 4.291, 11.317], [-0.288, 1.722, 11.342], [-10.126, 0.032, 11.918], [-5.181, 3.69, 12.019], [-16.992, 3.429, 11.701], [-6.279, 0.637, 12.369], [-3.642, 5.724, 12.414], [-7.941, 3.381, 12.272], [-18.209, 0.116, 12.438], [-15.427, 2.213, 13.239], [-2.109, 2.731, 13.141], [-12.402, -0.034, 13.317], [-15.056, 5.11, 13.304], [-19.315, 2.816, 13.766], [-1.285, 5.551, 13.601], [-12.763, 2.739, 13.789], [-8.332, -0.144, 14.181], [-5.898, 2.644, 14.319], [-3.783, 1.26, 14.569], [-10.428, 4.141, 14.548], [-10.451, 1.322, 14.509], [-17.133, 1.178, 14.74], [-17.13, 4.02, 14.651], [-3.834, 4.132, 14.497], [-6.051, 5.479, 15.726], [-19.371, -0.164, 15.799], [-1.562, 2.744, 15.827], [-8.287, 2.646, 15.653], [-14.907, 2.665, 15.977], [-12.795, 5.459, 15.939], [-11.563, 2.651, 16.82], [-4.873, 2.668, 16.885], [-18.317, 2.667, 16.873], [-9.427, -0.175, 16.8], [-2.77, -0.106, 16.687], [-16.181, -0.224, 16.806], [-13.793, 1.227, 18.014], [-7.138, 1.25, 17.894], [-0.563, 1.25, 17.917], [-13.784, 4.069, 18.044], [-7.143, 4.084, 17.901], [-0.577, 4.121, 17.954], [-9.333, 2.657, 18.962], [-2.71, 2.68, 19.045], [-16.096, 2.648, 19.0], [-11.55, -0.192, 19.04], [-4.923, -0.161, 18.972], [-18.396, -0.187, 18.972], [-15.057, -0.18, 20.021], [-8.283, -0.177, 20.015], [-1.641, -0.158, 20.126], [-12.666, 2.635, 20.138], [-5.969, 2.677, 20.034], [-19.435, 2.65, 20.002]]}, "structure_relaxed_in_r2scan": {"lattice_angstrom": [[0.0, 5.676, 0.0], [-20.067, 0.0, 0.0], [-6.221, -2.26, 36.569]], "species": ["Rh", "Rh", "Rh", "Rh", "Rh", "Rh", "Zr", "Zr", "Zr", "Zr", "Zr", "Zr", "Zr", "Zr", "Zr", "Zr", "Zr", "Zr", "Rh", "Rh", "Rh", "Rh", "Rh", "Rh", "Ge", "Ge", "Ge", "Ge", "Ge", "Ge", "Ge", "Ge", "Ge", "Ge", "Ge", "Ge", "Ge", "Zr", "Ge", "Zr", "Ge", "Ge", "Ge", "Ge", "Ge", "Ge", "Ge", "Ge", "Ge", "Ge", "Ge", "Ge", "Ge", "Ge", "Ge", "Ge", "Ge", "Ge", "Ge", "Ge", "Ge", "Ge", "Ge", "Ge", "Ge", "Ge", "Ge", "Ge", "Ge", "Ge", "Ge", "Ge", "Ge", "Ge", "Ge", "Ge", "Ge", "Ge", "Ge", "Ge", "Ge", "Ge", "Ge", "Ge", "Ge", "Ge", "Ge", "Ge", "Ge", "Ge", "Ge", "Ge", "Ge", "Ge", "Ge", "Ge", "Ge", "Ge", "Ge", "Ge", "Ge", "Ge", "Ge", "Ge", "Ge", "Ge", "Ge", "Ge", "Ge", "Ge", "Ge", "Ge", "Ge", "Ge", "Ge", "Ge", "Ge", "Ge", "Ge", "Ge", "Ge", "Ge", "Ge", "Ge", "Ge", "Ge", "Ge", "Ge", "Ge", "Ge", "Ge", "Ge", "Ge", "Ge", "Ge", "Ge", "Ge", "Ge", "Zr", "Ge", "Zr", "Ge", "Ge", "Ge", "Ge", "Zr", "Ge", "Ge", "Zr", "Ge", "Zr", "Zr", "Ge", "Ge", "Ge", "Zr", "Zr", "Zr", "Zr", "Ge", "Ge", "Rh", "Rh", "Rh", "Rh", "Rh", "Rh", "Zr", "Zr", "Zr", "Zr", "Zr", "Zr", "Zr", "Zr", "Zr", "Zr", "Zr", "Zr", "Rh", "Rh", "Rh", "Rh", "Rh", "Rh", "Zr", "Zr", "Zr", "Zr", "Zr", "Zr", "Zr", "Zr", "Zr", "Zr", "Zr", "Zr"], "cartesian_positions_angstrom": [[-10.898, 3.401, -15.571], [-10.878, 0.568, -15.562], [-4.182, 0.552, -15.487], [-17.56, 0.56, -15.491], [-4.24, 3.384, -15.425], [-17.575, 3.393, -15.527], [-6.564, 2.002, -14.668], [-15.219, 4.856, -14.623], [-19.849, 1.974, -14.611], [-1.942, 4.811, -14.552], [-13.172, 1.994, -14.542], [-8.637, 4.826, -14.436], [-12.014, 4.837, -13.505], [-9.808, 1.998, -13.483], [-3.159, 1.975, -13.242], [-18.538, 4.803, -13.34], [-5.399, 4.753, -13.244], [-16.33, 1.995, -13.257], [-0.747, 3.419, -12.238], [-0.889, 0.551, -12.186], [-13.957, 3.412, -12.094], [-14.041, 0.547, -12.024], [-7.657, 3.378, -12.075], [-7.931, 0.534, -12.082], [-5.67, 1.793, -12.192], [-18.827, 1.836, -12.087], [-12.016, 1.909, -11.903], [-2.919, 4.714, -11.942], [-16.059, 4.815, -12.101], [-9.876, 4.66, -11.798], [-12.38, 4.869, -10.626], [-9.567, 2.134, -10.587], [-17.369, 3.274, -10.589], [-19.737, 4.855, -10.51], [-1.923, 1.976, -10.544], [-14.949, 1.964, -10.243], [-6.806, 4.887, -10.235], [-4.394, 2.992, -10.174], [-6.982, 1.838, -9.969], [-17.296, 0.451, -9.972], [-4.27, 0.178, -10.003], [-10.016, 2.869, -8.151], [-12.098, 4.258, -8.168], [-1.902, 2.78, -8.115], [-6.058, 2.925, -7.844], [-16.119, 4.42, -8.074], [-19.947, 4.216, -8.072], [-14.171, 2.902, -8.05], [-8.016, 4.353, -8.062], [-17.966, 2.7, -8.054], [-3.895, 4.293, -7.93], [-14.047, 1.419, -6.02], [-10.033, 1.419, -6.02], [-6.02, 1.419, -6.02], [-2.007, 1.419, -6.02], [-18.06, 1.419, -6.02], [-12.04, 0.0, -6.02], [-8.027, 0.0, -6.02], [-4.013, 0.0, -6.02], [0.0, 0.0, -6.02], [-16.053, 0.0, -6.02], [-12.04, 4.257, -4.013], [-8.027, 4.257, -4.013], [-4.013, 4.257, -4.013], [0.0, 4.257, -4.013], [-16.053, 4.257, -4.013], [-10.033, 2.838, -4.013], [-6.02, 2.838, -4.013], [-2.007, 2.838, -4.013], [-18.06, 2.838, -4.013], [-14.047, 2.838, -4.013], [-10.033, 1.419, -2.007], [-6.02, 1.419, -2.007], [-2.007, 1.419, -2.007], [-18.06, 1.419, -2.007], [-14.047, 1.419, -2.007], [-8.027, 0.0, -2.007], [-4.013, 0.0, -2.007], [0.0, 0.0, -2.007], [-16.053, 0.0, -2.007], [-12.04, 0.0, -2.007], [-8.027, 4.257, 0.0], [-4.013, 4.257, 0.0], [0.0, 4.257, 0.0], [-16.053, 4.257, 0.0], [-12.04, 4.257, 0.0], [-6.02, 2.838, 0.0], [-2.007, 2.838, 0.0], [-18.06, 2.838, 0.0], [-14.047, 2.838, 0.0], [-10.033, 2.838, 0.0], [-6.02, 1.419, 2.007], [-2.007, 1.419, 2.007], [-18.06, 1.419, 2.007], [-14.047, 1.419, 2.007], [-10.033, 1.419, 2.007], [-4.013, 0.0, 2.007], [0.0, 0.0, 2.007], [-16.053, 0.0, 2.007], [-12.04, 0.0, 2.007], [-8.027, 0.0, 2.007], [-4.013, 4.257, 4.013], [0.0, 4.257, 4.013], [-16.053, 4.257, 4.013], [-12.04, 4.257, 4.013], [-8.027, 4.257, 4.013], [-2.007, 2.838, 4.013], [-18.06, 2.838, 4.013], [-14.047, 2.838, 4.013], [-10.033, 2.838, 4.013], [-6.02, 2.838, 4.013], [-2.007, 1.419, 6.02], [-18.06, 1.419, 6.02], [-14.047, 1.419, 6.02], [-10.033, 1.419, 6.02], [-6.02, 1.419, 6.02], [0.0, 0.0, 6.02], [-16.053, 0.0, 6.02], [-12.04, 0.0, 6.02], [-8.027, 0.0, 6.02], [-4.013, 0.0, 6.02], [-12.109, 4.156, 7.96], [-2.062, 2.88, 7.954], [-8.014, 4.32, 7.934], [-18.05, 2.871, 8.007], [-6.005, 2.954, 7.882], [-4.079, 4.436, 8.141], [-11.764, -0.335, 10.059], [-15.965, 4.182, 8.023], [-10.01, 2.936, 7.884], [-0.043, 4.284, 8.27], [-9.225, 1.984, 9.962], [-14.028, 2.581, 8.283], [-1.991, 1.091, 9.691], [-6.768, 1.883, 9.921], [-3.711, 1.622, 11.468], [-8.053, 5.322, 10.181], [-17.764, 1.59, 10.089], [-2.805, 4.201, 10.529], [-15.998, -0.266, 10.21], [-13.799, 1.255, 10.925], [-10.841, 3.48, 11.782], [-13.624, 4.058, 11.306], [-0.07, 4.314, 11.096], [-0.074, 1.6, 11.153], [-10.006, 0.552, 12.064], [-5.446, 3.718, 11.41], [-16.912, 3.396, 11.634], [-6.285, 0.758, 12.309], [-3.959, 5.101, 12.938], [-8.018, 3.486, 12.281], [-18.114, 0.044, 12.416], [-15.345, 2.267, 13.188], [-2.129, 2.741, 13.184], [-12.265, -0.16, 13.276], [-14.914, 5.224, 13.658], [-19.288, 2.812, 13.553], [-1.281, 5.566, 13.449], [-12.604, 2.606, 13.771], [-8.245, -0.127, 14.169], [-5.799, 2.641, 14.259], [-3.695, 1.175, 14.638], [-10.286, 4.029, 14.342], [-10.437, 1.188, 14.733], [-17.117, 1.154, 14.622], [-17.081, 3.955, 14.56], [-3.622, 3.922, 15.03], [-5.954, 5.323, 15.604], [-19.282, -0.222, 15.662], [-1.278, 2.643, 15.779], [-8.176, 2.522, 15.573], [-14.779, 2.587, 15.922], [-12.726, 5.398, 15.933], [-11.496, 2.606, 16.839], [-4.939, 2.452, 16.945], [-18.154, 2.635, 16.754], [-9.354, -0.333, 16.812], [-2.515, -0.146, 16.807], [-16.044, -0.293, 16.766], [-13.728, 1.159, 17.99], [-7.095, 1.09, 17.816], [-0.38, 1.217, 17.84], [-13.73, 3.984, 18.012], [-7.109, 3.949, 17.799], [-0.371, 4.071, 17.841], [-9.3, 2.535, 18.985], [-2.641, 2.633, 18.97], [-16.064, 2.568, 18.922], [-11.461, -0.267, 18.979], [-4.819, -0.332, 18.941], [-18.235, -0.249, 18.904], [-14.987, -0.27, 19.921], [-8.192, -0.283, 19.944], [-1.516, -0.228, 20.022], [-12.586, 2.573, 20.044], [-5.971, 2.537, 19.965], [-19.358, 2.59, 19.927]]}}, {"contact_face": "(101)", "contact_strains_percent": [5.5, -3.4], "area_angstrom2": 113.9, "formula": "Ge149Rh23Zr49", "electron_barrier_eV": 0.63, "hole_barrier_eV": 0.02, "interface_energy_J_per_m2": -0.22, "k_mesh": [6, 2, 1], "largest_force_eV_per_angstrom": 0.106, "relaxation_settled": true, "thickest_mixed_layer_angstrom": 3.5, "contact_atoms": 72, "contact_atoms_over_3.6_angstrom_from_the_semiconductors": 28, "structure_from_the_learned_potential": {"lattice_angstrom": [[0.0, 5.676, 0.0], [-20.067, 0.0, 0.0], [-9.606, 0.578, 41.393]], "species": ["Zr", "Zr", "Zr", "Zr", "Rh", "Rh", "Rh", "Rh", "Zr", "Zr", "Zr", "Zr", "Rh", "Zr", "Zr", "Ge", "Zr", "Ge", "Rh", "Rh", "Zr", "Zr", "Zr", "Ge", "Ge", "Ge", "Zr", "Ge", "Zr", "Ge", "Ge", "Ge", "Ge", "Ge", "Zr", "Rh", "Rh", "Ge", "Ge", "Ge", "Ge", "Ge", "Ge", "Ge", "Ge", "Ge", "Ge", "Ge", "Ge", "Ge", "Ge", "Ge", "Ge", "Ge", "Ge", "Ge", "Ge", "Ge", "Ge", "Ge", "Ge", "Ge", "Ge", "Ge", "Ge", "Ge", "Ge", "Ge", "Ge", "Ge", "Ge", "Ge", "Ge", "Ge", "Ge", "Ge", "Ge", "Ge", "Ge", "Ge", "Ge", "Ge", "Ge", "Ge", "Ge", "Ge", "Ge", "Ge", "Ge", "Ge", "Ge", "Ge", "Ge", "Ge", "Ge", "Ge", "Ge", "Ge", "Ge", "Ge", "Ge", "Ge", "Ge", "Ge", "Ge", "Ge", "Ge", "Ge", "Ge", "Ge", "Ge", "Ge", "Ge", "Ge", "Ge", "Ge", "Ge", "Ge", "Ge", "Ge", "Ge", "Ge", "Ge", "Ge", "Ge", "Ge", "Ge", "Ge", "Ge", "Ge", "Ge", "Ge", "Ge", "Ge", "Ge", "Ge", "Ge", "Ge", "Ge", "Ge", "Ge", "Ge", "Ge", "Ge", "Ge", "Ge", "Ge", "Ge", "Ge", "Ge", "Ge", "Ge", "Ge", "Ge", "Ge", "Ge", "Ge", "Ge", "Ge", "Ge", "Ge", "Ge", "Ge", "Ge", "Ge", "Ge", "Ge", "Zr", "Zr", "Ge", "Ge", "Ge", "Ge", "Zr", "Zr", "Zr", "Zr", "Ge", "Zr", "Ge", "Ge", "Ge", "Zr", "Rh", "Rh", "Zr", "Zr", "Zr", "Zr", "Rh", "Rh", "Rh", "Rh", "Zr", "Zr", "Zr", "Zr", "Zr", "Zr", "Zr", "Zr", "Rh", "Rh", "Rh", "Rh", "Zr", "Zr", "Zr", "Zr", "Zr", "Zr", "Zr", "Zr", "Rh", "Rh", "Rh", "Rh", "Zr", "Zr", "Zr", "Zr"], "cartesian_positions_angstrom": [[-13.567, 3.325, -18.173], [-18.584, 4.716, -18.132], [-3.529, 0.324, -18.034], [-8.464, 1.83, -17.843], [-2.911, 3.082, -17.823], [-12.879, 0.358, -17.803], [-7.91, 4.629, -17.711], [-18.027, 1.741, -17.712], [-5.535, 3.263, -17.54], [-15.681, 0.198, -17.504], [-10.565, 4.621, -17.415], [-0.647, 1.612, -17.257], [-0.856, 4.522, -16.755], [-11.242, 1.84, -16.009], [-16.268, 3.092, -16.044], [-13.955, 1.696, -15.985], [-6.141, 0.507, -15.86], [-18.933, 3.233, -15.816], [-9.0, 0.435, -15.587], [-3.413, 4.829, -15.602], [-3.3, 2.141, -15.263], [-13.414, 4.488, -15.019], [-18.571, 0.398, -14.868], [-5.588, 3.534, -14.867], [-1.29, 0.296, -14.713], [-10.769, 4.421, -14.663], [-8.29, 3.243, -14.679], [-15.933, 5.438, -14.652], [-0.677, 3.277, -13.903], [-12.84, 1.547, -13.703], [-7.643, 0.376, -13.51], [-4.22, 0.113, -13.522], [-10.217, 1.164, -13.437], [-16.371, 1.919, -13.394], [-5.759, 2.129, -12.589], [-14.591, 0.125, -12.593], [-14.359, 2.988, -12.432], [-18.696, 1.938, -12.395], [-18.845, 4.617, -12.365], [-2.78, 2.355, -12.361], [-12.276, 4.336, -12.211], [-9.965, 3.132, -11.941], [-7.664, 4.14, -11.88], [-16.378, 4.291, -11.804], [-4.382, 4.231, -11.68], [-14.025, 1.733, -10.316], [-2.015, 1.246, -10.223], [-19.982, 5.51, -10.202], [-12.09, 0.147, -10.152], [-9.981, 1.456, -10.065], [-18.122, 1.422, -10.017], [-15.975, 0.217, -9.972], [-7.96, 5.677, -9.946], [-5.991, 1.477, -9.95], [-4.051, 5.64, -9.768], [-1.967, 2.72, -8.138], [-12.057, 4.342, -8.109], [-14.029, 2.862, -8.076], [-16.016, 4.306, -8.06], [-0.03, 4.244, -8.071], [-18.061, 2.894, -8.041], [-10.07, 2.845, -8.032], [-6.046, 2.843, -7.967], [-8.055, 4.238, -7.98], [-3.977, 4.137, -7.91], [-14.047, 1.419, -6.02], [-10.033, 1.419, -6.02], [-6.02, 1.419, -6.02], [-2.007, 1.419, -6.02], [-18.06, 1.419, -6.02], [-12.04, 0.0, -6.02], [-8.027, 0.0, -6.02], [-4.013, 0.0, -6.02], [0.0, 0.0, -6.02], [-16.053, 0.0, -6.02], [-12.04, 4.257, -4.013], [-8.027, 4.257, -4.013], [-4.013, 4.257, -4.013], [0.0, 4.257, -4.013], [-16.053, 4.257, -4.013], [-10.033, 2.838, -4.013], [-6.02, 2.838, -4.013], [-2.007, 2.838, -4.013], [-18.06, 2.838, -4.013], [-14.047, 2.838, -4.013], [-10.033, 1.419, -2.007], [-6.02, 1.419, -2.007], [-2.007, 1.419, -2.007], [-18.06, 1.419, -2.007], [-14.047, 1.419, -2.007], [-8.027, 0.0, -2.007], [-4.013, 0.0, -2.007], [0.0, 0.0, -2.007], [-16.053, 0.0, -2.007], [-12.04, 0.0, -2.007], [-8.027, 4.257, 0.0], [-4.013, 4.257, 0.0], [0.0, 4.257, 0.0], [-16.053, 4.257, 0.0], [-12.04, 4.257, 0.0], [-6.02, 2.838, 0.0], [-2.007, 2.838, 0.0], [-18.06, 2.838, 0.0], [-14.047, 2.838, 0.0], [-10.033, 2.838, 0.0], [-6.02, 1.419, 2.007], [-2.007, 1.419, 2.007], [-18.06, 1.419, 2.007], [-14.047, 1.419, 2.007], [-10.033, 1.419, 2.007], [-4.013, 0.0, 2.007], [0.0, 0.0, 2.007], [-16.053, 0.0, 2.007], [-12.04, 0.0, 2.007], [-8.027, 0.0, 2.007], [-4.013, 4.257, 4.013], [0.0, 4.257, 4.013], [-16.053, 4.257, 4.013], [-12.04, 4.257, 4.013], [-8.027, 4.257, 4.013], [-2.007, 2.838, 4.013], [-18.06, 2.838, 4.013], [-14.047, 2.838, 4.013], [-10.033, 2.838, 4.013], [-6.02, 2.838, 4.013], [-2.007, 1.419, 6.02], [-18.06, 1.419, 6.02], [-14.047, 1.419, 6.02], [-10.033, 1.419, 6.02], [-6.02, 1.419, 6.02], [0.0, 0.0, 6.02], [-16.053, 0.0, 6.02], [-12.04, 0.0, 6.02], [-8.027, 0.0, 6.02], [-4.013, 0.0, 6.02], [-2.034, 2.868, 7.943], [-10.061, 2.895, 7.967], [-14.022, 2.885, 8.011], [-4.082, 4.245, 8.023], [-20.044, 4.195, 7.998], [-18.004, 2.86, 8.019], [-8.011, 4.223, 8.002], [-6.041, 2.769, 8.111], [-12.031, 4.329, 8.104], [-16.037, 4.345, 8.163], [-2.025, 1.257, 9.739], [-10.046, 1.415, 9.875], [-13.91, 1.373, 9.94], [-4.096, -0.022, 10.033], [-8.058, 0.021, 9.932], [-18.153, 1.443, 10.014], [-0.006, 5.552, 10.024], [-6.122, 1.479, 10.287], [-11.94, 5.562, 10.298], [-16.054, 0.016, 10.39], [-1.551, 2.675, 11.647], [-15.522, 2.739, 11.785], [-13.023, 2.776, 11.905], [-3.373, 4.367, 12.024], [-9.81, 2.547, 12.04], [-19.124, 2.413, 12.112], [-8.533, 4.814, 12.162], [-7.243, 2.527, 12.551], [-19.655, 5.48, 12.613], [-4.498, 2.172, 12.985], [-2.045, 0.698, 13.096], [-14.393, 5.045, 13.036], [-11.5, 4.676, 13.079], [-16.926, 0.701, 13.126], [-11.434, 1.703, 13.895], [-6.565, 5.086, 14.034], [-16.306, 3.505, 14.148], [-1.526, 3.504, 14.441], [-8.897, 0.886, 14.344], [-14.021, 1.996, 14.514], [-3.934, 4.975, 14.685], [-18.924, 3.59, 14.665], [-8.749, 3.76, 15.169], [-6.199, 2.25, 15.203], [-3.448, 2.127, 15.465], [-18.421, 0.661, 15.391], [-13.327, 4.715, 15.343], [-1.056, 0.595, 15.705], [-11.188, 3.285, 15.847], [-16.416, 4.927, 16.253], [-16.545, 2.18, 16.763], [-11.574, 0.767, 16.714], [-6.732, 5.116, 16.84], [-1.654, 3.528, 17.186], [-14.218, 0.679, 17.163], [-4.484, 3.548, 17.282], [-19.276, 2.067, 17.348], [-9.359, 5.076, 17.217], [-8.697, 2.122, 17.459], [-3.695, 0.549, 17.688], [-18.698, 4.8, 17.692], [-13.653, 3.341, 17.636], [-10.985, 3.648, 19.004], [-6.035, 2.264, 19.012], [-1.012, 0.692, 19.084], [-15.965, 4.965, 19.025], [-15.412, 2.091, 19.332], [-10.429, 0.862, 19.294], [-5.507, 5.088, 19.37], [-0.3, 3.507, 19.518], [-13.04, 0.655, 19.687], [-8.141, 5.094, 19.727], [-3.138, 3.633, 19.867], [-18.041, 2.075, 19.733], [-13.69, 3.576, 21.046], [-8.776, 2.342, 21.132], [-3.726, 0.878, 21.118], [-18.676, 5.023, 21.157], [-16.462, 3.552, 21.511], [-11.39, 2.166, 21.521], [-6.474, 0.928, 21.472], [-1.316, 5.113, 21.524], [-15.809, 0.796, 21.884], [-10.8, 5.041, 21.824], [-5.811, 3.704, 21.886], [-0.727, 2.269, 21.905]]}, "structure_relaxed_in_r2scan": {"lattice_angstrom": [[0.0, 5.676, 0.0], [-20.067, 0.0, 0.0], [-9.616, 0.609, 41.399]], "species": ["Zr", "Zr", "Zr", "Zr", "Rh", "Rh", "Rh", "Rh", "Zr", "Zr", "Zr", "Zr", "Rh", "Zr", "Zr", "Ge", "Zr", "Ge", "Rh", "Rh", "Zr", "Zr", "Zr", "Ge", "Ge", "Ge", "Zr", "Ge", "Zr", "Ge", "Ge", "Ge", "Ge", "Ge", "Zr", "Rh", "Rh", "Ge", "Ge", "Ge", "Ge", "Ge", "Ge", "Ge", "Ge", "Ge", "Ge", "Ge", "Ge", "Ge", "Ge", "Ge", "Ge", "Ge", "Ge", "Ge", "Ge", "Ge", "Ge", "Ge", "Ge", "Ge", "Ge", "Ge", "Ge", "Ge", "Ge", "Ge", "Ge", "Ge", "Ge", "Ge", "Ge", "Ge", "Ge", "Ge", "Ge", "Ge", "Ge", "Ge", "Ge", "Ge", "Ge", "Ge", "Ge", "Ge", "Ge", "Ge", "Ge", "Ge", "Ge", "Ge", "Ge", "Ge", "Ge", "Ge", "Ge", "Ge", "Ge", "Ge", "Ge", "Ge", "Ge", "Ge", "Ge", "Ge", "Ge", "Ge", "Ge", "Ge", "Ge", "Ge", "Ge", "Ge", "Ge", "Ge", "Ge", "Ge", "Ge", "Ge", "Ge", "Ge", "Ge", "Ge", "Ge", "Ge", "Ge", "Ge", "Ge", "Ge", "Ge", "Ge", "Ge", "Ge", "Ge", "Ge", "Ge", "Ge", "Ge", "Ge", "Ge", "Ge", "Ge", "Ge", "Ge", "Ge", "Ge", "Ge", "Ge", "Ge", "Ge", "Ge", "Ge", "Ge", "Ge", "Ge", "Ge", "Ge", "Ge", "Ge", "Ge", "Ge", "Ge", "Ge", "Ge", "Ge", "Ge", "Zr", "Zr", "Ge", "Ge", "Ge", "Ge", "Zr", "Zr", "Zr", "Zr", "Ge", "Zr", "Ge", "Ge", "Ge", "Zr", "Rh", "Rh", "Zr", "Zr", "Zr", "Zr", "Rh", "Rh", "Rh", "Rh", "Zr", "Zr", "Zr", "Zr", "Zr", "Zr", "Zr", "Zr", "Rh", "Rh", "Rh", "Rh", "Zr", "Zr", "Zr", "Zr", "Zr", "Zr", "Zr", "Zr", "Rh", "Rh", "Rh", "Rh", "Zr", "Zr", "Zr", "Zr"], "cartesian_positions_angstrom": [[-13.592, 3.34, -18.154], [-18.591, 4.708, -18.008], [-3.526, 0.387, -18.056], [-8.471, 1.794, -17.811], [-2.898, 3.143, -17.84], [-12.953, 0.336, -17.806], [-7.929, 4.594, -17.68], [-18.061, 1.746, -17.673], [-5.537, 3.329, -17.504], [-15.709, 0.258, -17.446], [-10.614, 4.554, -17.391], [-0.66, 1.614, -17.172], [-0.855, 4.518, -16.688], [-11.282, 1.778, -16.018], [-16.32, 3.164, -16.016], [-13.986, 1.753, -15.925], [-6.104, 0.602, -15.894], [-18.953, 3.2, -15.679], [-9.033, 0.401, -15.58], [-3.481, 4.914, -15.591], [-3.253, 2.261, -15.267], [-13.375, 4.514, -15.037], [-18.557, 0.364, -14.769], [-5.59, 3.562, -14.819], [-1.339, 0.285, -14.67], [-10.743, 4.335, -14.615], [-8.283, 3.144, -14.579], [-15.905, 5.457, -14.601], [-0.711, 3.312, -13.789], [-12.852, 1.47, -13.651], [-7.568, 0.348, -13.584], [-4.169, 0.249, -13.503], [-10.26, 1.09, -13.399], [-16.417, 1.924, -13.349], [-5.814, 2.162, -12.522], [-14.732, 0.183, -12.468], [-14.338, 3.0, -12.447], [-18.742, 1.928, -12.348], [-18.906, 4.668, -12.275], [-2.842, 2.393, -12.299], [-12.26, 4.32, -12.212], [-9.981, 3.107, -11.948], [-7.687, 4.167, -11.884], [-16.432, 4.231, -11.799], [-4.428, 4.29, -11.713], [-13.981, 1.724, -10.331], [-2.032, 1.252, -10.186], [-19.99, 5.53, -10.1], [-12.05, 0.134, -10.142], [-9.96, 1.452, -10.05], [-18.132, 1.429, -9.989], [-15.988, 0.218, -9.997], [-7.957, 5.686, -9.94], [-5.974, 1.487, -9.925], [-4.062, 5.626, -9.756], [-1.978, 2.72, -8.11], [-12.044, 4.332, -8.103], [-14.026, 2.86, -8.084], [-16.009, 4.304, -8.066], [-0.039, 4.219, -8.027], [-18.054, 2.901, -8.029], [-10.06, 2.842, -8.024], [-6.043, 2.851, -7.948], [-8.052, 4.242, -7.979], [-3.976, 4.136, -7.898], [-14.047, 1.419, -6.02], [-10.033, 1.419, -6.02], [-6.02, 1.419, -6.02], [-2.007, 1.419, -6.02], [-18.06, 1.419, -6.02], [-12.04, 0.0, -6.02], [-8.027, 0.0, -6.02], [-4.013, 0.0, -6.02], [0.0, 0.0, -6.02], [-16.053, 0.0, -6.02], [-12.04, 4.257, -4.013], [-8.027, 4.257, -4.013], [-4.013, 4.257, -4.013], [0.0, 4.257, -4.013], [-16.053, 4.257, -4.013], [-10.033, 2.838, -4.013], [-6.02, 2.838, -4.013], [-2.007, 2.838, -4.013], [-18.06, 2.838, -4.013], [-14.047, 2.838, -4.013], [-10.033, 1.419, -2.007], [-6.02, 1.419, -2.007], [-2.007, 1.419, -2.007], [-18.06, 1.419, -2.007], [-14.047, 1.419, -2.007], [-8.027, 0.0, -2.007], [-4.013, 0.0, -2.007], [0.0, 0.0, -2.007], [-16.053, 0.0, -2.007], [-12.04, 0.0, -2.007], [-8.027, 4.257, 0.0], [-4.013, 4.257, 0.0], [0.0, 4.257, 0.0], [-16.053, 4.257, 0.0], [-12.04, 4.257, 0.0], [-6.02, 2.838, 0.0], [-2.007, 2.838, 0.0], [-18.06, 2.838, 0.0], [-14.047, 2.838, 0.0], [-10.033, 2.838, 0.0], [-6.02, 1.419, 2.007], [-2.007, 1.419, 2.007], [-18.06, 1.419, 2.007], [-14.047, 1.419, 2.007], [-10.033, 1.419, 2.007], [-4.013, 0.0, 2.007], [0.0, 0.0, 2.007], [-16.053, 0.0, 2.007], [-12.04, 0.0, 2.007], [-8.027, 0.0, 2.007], [-4.013, 4.257, 4.013], [0.0, 4.257, 4.013], [-16.053, 4.257, 4.013], [-12.04, 4.257, 4.013], [-8.027, 4.257, 4.013], [-2.007, 2.838, 4.013], [-18.06, 2.838, 4.013], [-14.047, 2.838, 4.013], [-10.033, 2.838, 4.013], [-6.02, 2.838, 4.013], [-2.007, 1.419, 6.02], [-18.06, 1.419, 6.02], [-14.047, 1.419, 6.02], [-10.033, 1.419, 6.02], [-6.02, 1.419, 6.02], [0.0, 0.0, 6.02], [-16.053, 0.0, 6.02], [-12.04, 0.0, 6.02], [-8.027, 0.0, 6.02], [-4.013, 0.0, 6.02], [-2.038, 2.862, 7.967], [-10.062, 2.834, 7.991], [-14.006, 2.876, 8.002], [-4.088, 4.248, 8.035], [-20.063, 4.218, 8.015], [-18.039, 2.867, 8.008], [-8.032, 4.188, 7.98], [-6.045, 2.766, 8.1], [-12.009, 4.297, 8.071], [-16.048, 4.291, 8.037], [-2.022, 1.234, 9.759], [-10.065, 1.332, 9.904], [-13.834, 1.371, 9.94], [-4.112, -0.028, 10.07], [-8.079, -0.06, 9.928], [-18.164, 1.54, 10.068], [0.043, 5.584, 10.048], [-6.187, 1.43, 10.237], [-11.962, 5.456, 10.27], [-16.061, 0.201, 9.956], [-1.545, 2.592, 11.7], [-15.62, 4.275, 11.793], [-13.569, 2.908, 11.879], [-3.347, 4.299, 12.029], [-9.853, 2.547, 12.044], [-19.139, 2.439, 12.223], [-8.441, 4.725, 12.196], [-7.218, 2.344, 12.529], [-19.577, 5.37, 12.599], [-4.463, 2.199, 13.124], [-2.04, 0.61, 13.138], [-14.049, 5.955, 12.869], [-11.593, 4.624, 13.069], [-16.95, 0.704, 13.223], [-11.331, 1.783, 13.967], [-6.502, 5.082, 14.06], [-16.339, 3.361, 14.0], [-1.472, 3.488, 14.453], [-8.87, 0.806, 14.333], [-13.912, 2.272, 14.698], [-3.901, 4.98, 14.745], [-18.889, 3.601, 14.764], [-8.758, 3.745, 15.186], [-6.185, 2.212, 15.279], [-3.406, 2.103, 15.515], [-18.198, 0.543, 15.538], [-13.53, 5.059, 15.252], [-0.926, 0.572, 15.734], [-11.261, 3.439, 15.942], [-16.055, 4.769, 16.061], [-16.497, 2.255, 16.876], [-11.544, 0.818, 16.713], [-6.745, 5.065, 16.876], [-1.61, 3.536, 17.164], [-14.184, 0.806, 17.274], [-4.426, 3.595, 17.337], [-19.221, 2.082, 17.385], [-9.326, 5.105, 17.252], [-8.701, 2.135, 17.475], [-3.703, 0.569, 17.74], [-18.706, 4.729, 17.79], [-13.578, 3.484, 17.593], [-10.967, 3.65, 19.101], [-6.053, 2.282, 19.069], [-0.986, 0.69, 19.157], [-15.95, 5.009, 19.072], [-15.381, 2.197, 19.385], [-10.378, 0.922, 19.328], [-5.531, 5.133, 19.382], [-0.299, 3.522, 19.533], [-13.014, 0.757, 19.722], [-8.178, 5.082, 19.793], [-3.161, 3.671, 19.864], [-18.055, 2.03, 19.843], [-13.715, 3.701, 21.081], [-8.746, 2.388, 21.185], [-3.756, 0.958, 21.128], [-18.68, 5.012, 21.208], [-16.449, 3.617, 21.554], [-11.395, 2.223, 21.574], [-6.524, 0.907, 21.551], [-1.348, 5.128, 21.569], [-15.859, 0.854, 21.877], [-10.795, 5.14, 21.863], [-5.857, 3.772, 21.897], [-0.776, 2.286, 21.924]]}}, {"contact_face": "(310)", "contact_strains_percent": [0.3, -2.2], "area_angstrom2": 113.9, "formula": "Ge125Rh24Zr52", "electron_barrier_eV": 0.51, "hole_barrier_eV": 0.15, "interface_energy_J_per_m2": 0.03, "depth_of_the_deepest_atom_whose_bonding_differs_from_the_bulks_angstrom": 4.1, "k_mesh": [6, 2, 1], "largest_force_eV_per_angstrom": 0.07, "relaxation_settled": true, "thickest_mixed_layer_angstrom": 3.4, "contact_atoms": 76, "contact_atoms_over_3.6_angstrom_from_the_semiconductors": 38, "structure_from_the_learned_potential": {"lattice_angstrom": [[0.0, 5.676, 0.0], [-20.067, 0.0, 0.0], [5.316, 1.213, 37.385]], "species": ["Zr", "Zr", "Zr", "Rh", "Rh", "Rh", "Zr", "Rh", "Zr", "Zr", "Zr", "Zr", "Zr", "Zr", "Zr", "Zr", "Rh", "Rh", "Ge", "Ge", "Rh", "Rh", "Zr", "Zr", "Ge", "Zr", "Ge", "Ge", "Ge", "Ge", "Ge", "Ge", "Zr", "Ge", "Ge", "Zr", "Ge", "Ge", "Zr", "Ge", "Ge", "Ge", "Ge", "Ge", "Ge", "Ge", "Ge", "Ge", "Ge", "Ge", "Ge", "Ge", "Ge", "Ge", "Ge", "Ge", "Ge", "Ge", "Ge", "Ge", "Ge", "Ge", "Ge", "Ge", "Ge", "Ge", "Ge", "Ge", "Ge", "Ge", "Ge", "Ge", "Ge", "Ge", "Ge", "Ge", "Ge", "Ge", "Ge", "Ge", "Ge", "Ge", "Ge", "Ge", "Ge", "Ge", "Ge", "Ge", "Ge", "Ge", "Ge", "Ge", "Ge", "Ge", "Ge", "Ge", "Ge", "Ge", "Ge", "Ge", "Ge", "Ge", "Ge", "Ge", "Ge", "Ge", "Ge", "Ge", "Ge", "Ge", "Ge", "Ge", "Ge", "Ge", "Ge", "Ge", "Ge", "Ge", "Ge", "Ge", "Ge", "Ge", "Ge", "Ge", "Ge", "Ge", "Ge", "Ge", "Ge", "Ge", "Ge", "Ge", "Ge", "Ge", "Ge", "Ge", "Ge", "Ge", "Ge", "Ge", "Zr", "Ge", "Zr", "Ge", "Ge", "Ge", "Ge", "Ge", "Ge", "Ge", "Ge", "Ge", "Ge", "Zr", "Zr", "Zr", "Zr", "Rh", "Rh", "Rh", "Rh", "Zr", "Zr", "Zr", "Zr", "Zr", "Zr", "Zr", "Zr", "Rh", "Rh", "Rh", "Rh", "Zr", "Zr", "Zr", "Zr", "Zr", "Zr", "Zr", "Zr", "Rh", "Rh", "Rh", "Rh", "Zr", "Zr", "Zr", "Zr", "Zr", "Zr", "Zr", "Zr", "Rh", "Rh", "Rh", "Rh", "Zr", "Zr", "Zr", "Zr"], "cartesian_positions_angstrom": [[-2.829, 2.703, -15.736], [-16.047, 5.574, -16.058], [-12.708, 5.547, -15.92], [-8.486, 1.319, -15.936], [-8.488, 4.104, -15.932], [-18.538, 1.295, -15.77], [-6.043, 2.695, -16.016], [-18.514, 4.135, -15.746], [-4.004, 5.537, -15.671], [-10.702, 2.736, -15.425], [-0.805, 5.522, -15.305], [-13.994, 2.73, -15.374], [-6.878, 5.543, -14.437], [-16.725, 2.685, -14.185], [-20.222, 2.693, -13.85], [-9.997, 5.566, -13.814], [-12.259, 1.298, -13.579], [-2.432, 4.104, -13.247], [-4.861, 3.89, -13.693], [-4.856, 1.486, -13.662], [-2.414, 1.278, -13.292], [-12.358, 4.12, -13.464], [-18.084, 5.596, -13.379], [-14.715, 5.652, -13.305], [-10.369, 2.749, -12.639], [-7.482, 2.691, -12.922], [-0.58, 5.501, -12.477], [-14.317, 2.759, -12.495], [-18.303, 2.546, -11.898], [-8.016, 5.499, -11.953], [-16.369, 4.093, -11.748], [-12.298, 5.578, -11.421], [-5.236, 5.478, -11.432], [-3.091, 4.113, -10.75], [-3.116, 1.338, -10.862], [-0.856, 2.699, -10.664], [-10.83, 1.632, -10.066], [-5.534, 2.635, -10.652], [-10.051, 4.392, -10.334], [-13.966, 1.476, -10.329], [-0.214, 0.041, -9.944], [-15.987, 0.005, -9.951], [-8.376, 2.041, -10.429], [-18.11, 1.251, -9.845], [-7.236, 5.753, -9.548], [-12.119, 4.528, -8.213], [-4.031, 4.364, -8.113], [-2.103, 2.742, -8.123], [-13.942, 2.804, -8.113], [-10.343, 2.881, -7.903], [-0.073, 4.186, -7.981], [-18.049, 2.862, -7.993], [-15.975, 4.2, -7.991], [-5.988, 2.844, -8.106], [-8.118, 4.139, -7.942], [-14.047, 1.419, -6.02], [-10.033, 1.419, -6.02], [-6.02, 1.419, -6.02], [-2.007, 1.419, -6.02], [-18.06, 1.419, -6.02], [-12.04, 0.0, -6.02], [-8.027, 0.0, -6.02], [-4.013, 0.0, -6.02], [0.0, 0.0, -6.02], [-16.053, 0.0, -6.02], [-12.04, 4.257, -4.013], [-8.027, 4.257, -4.013], [-4.013, 4.257, -4.013], [0.0, 4.257, -4.013], [-16.053, 4.257, -4.013], [-10.033, 2.838, -4.013], [-6.02, 2.838, -4.013], [-2.007, 2.838, -4.013], [-18.06, 2.838, -4.013], [-14.047, 2.838, -4.013], [-10.033, 1.419, -2.007], [-6.02, 1.419, -2.007], [-2.007, 1.419, -2.007], [-18.06, 1.419, -2.007], [-14.047, 1.419, -2.007], [-8.027, 0.0, -2.007], [-4.013, 0.0, -2.007], [0.0, 0.0, -2.007], [-16.053, 0.0, -2.007], [-12.04, 0.0, -2.007], [-8.027, 4.257, 0.0], [-4.013, 4.257, 0.0], [0.0, 4.257, 0.0], [-16.053, 4.257, 0.0], [-12.04, 4.257, 0.0], [-6.02, 2.838, 0.0], [-2.007, 2.838, 0.0], [-18.06, 2.838, 0.0], [-14.047, 2.838, 0.0], [-10.033, 2.838, 0.0], [-6.02, 1.419, 2.007], [-2.007, 1.419, 2.007], [-18.06, 1.419, 2.007], [-14.047, 1.419, 2.007], [-10.033, 1.419, 2.007], [-4.013, 0.0, 2.007], [0.0, 0.0, 2.007], [-16.053, 0.0, 2.007], [-12.04, 0.0, 2.007], [-8.027, 0.0, 2.007], [-4.013, 4.257, 4.013], [0.0, 4.257, 4.013], [-16.053, 4.257, 4.013], [-12.04, 4.257, 4.013], [-8.027, 4.257, 4.013], [-2.007, 2.838, 4.013], [-18.06, 2.838, 4.013], [-14.047, 2.838, 4.013], [-10.033, 2.838, 4.013], [-6.02, 2.838, 4.013], [-2.007, 1.419, 6.02], [-18.06, 1.419, 6.02], [-14.047, 1.419, 6.02], [-10.033, 1.419, 6.02], [-6.02, 1.419, 6.02], [0.0, 0.0, 6.02], [-16.053, 0.0, 6.02], [-12.04, 0.0, 6.02], [-8.027, 0.0, 6.02], [-4.013, 0.0, 6.02], [-11.934, 4.14, 7.859], [-4.156, 4.066, 7.831], [-9.813, 2.974, 7.911], [-16.083, 4.214, 8.07], [-20.053, 4.226, 8.113], [-14.044, 2.742, 8.029], [-6.173, 2.661, 8.101], [-2.085, 2.832, 8.193], [-7.878, 4.512, 8.18], [-18.05, 2.694, 8.247], [-11.401, 5.678, 9.682], [-5.011, 5.151, 9.834], [-9.85, 1.874, 10.119], [-13.634, 1.178, 10.118], [-15.844, 5.542, 10.194], [-7.144, 1.063, 10.287], [-19.538, 5.463, 10.259], [-13.539, 3.99, 10.39], [-3.084, 2.426, 10.641], [-17.685, 1.494, 10.621], [-7.172, 3.896, 10.946], [-2.896, 5.369, 11.017], [-1.008, 1.343, 11.451], [-11.096, 3.886, 11.503], [-5.158, 1.115, 12.181], [-18.951, 4.006, 12.219], [-15.301, 3.9, 12.335], [-9.06, 1.048, 12.42], [-11.735, 1.149, 12.418], [-4.698, 3.912, 12.619], [-14.815, 1.126, 12.703], [-1.463, 3.913, 12.789], [-17.241, 2.455, 12.97], [-7.151, 5.337, 13.052], [-7.159, 2.502, 13.078], [-17.136, 5.357, 13.251], [-2.79, 1.054, 13.665], [-9.463, 3.97, 13.616], [-19.49, 1.097, 13.632], [-12.827, 4.017, 13.712], [-5.517, 1.064, 14.975], [-18.79, 3.917, 15.038], [-15.529, 3.918, 15.092], [-8.8, 1.129, 15.137], [-11.147, 2.54, 15.379], [-1.095, 5.34, 15.357], [-11.149, 5.407, 15.374], [-1.083, 2.521, 15.367], [-13.476, 1.148, 15.505], [-3.464, 3.907, 15.536], [-6.788, 3.916, 15.518], [-16.783, 1.115, 15.558], [-9.455, 3.955, 17.109], [-19.454, 1.089, 17.066], [-12.775, 3.969, 17.099], [-2.808, 1.069, 17.011], [-15.06, 2.509, 17.489], [-5.167, 5.324, 17.355], [-15.077, 5.376, 17.481], [-5.153, 2.516, 17.356], [-7.46, 1.106, 17.817], [-17.427, 3.911, 17.775], [-10.769, 1.123, 17.823], [-0.711, 3.927, 17.767], [-13.457, 1.096, 19.256], [-3.441, 3.924, 19.058], [-16.724, 1.077, 19.174], [-6.754, 3.94, 19.192], [-19.074, 5.306, 19.459], [-9.057, 2.526, 19.568], [-19.072, 2.532, 19.463], [-9.06, 5.372, 19.565], [-11.414, 3.947, 19.889], [-1.417, 1.076, 19.729], [-14.88, 3.941, 19.996], [-4.782, 1.089, 19.802]]}, "structure_relaxed_in_r2scan": {"lattice_angstrom": [[0.0, 5.676, 0.0], [-20.067, 0.0, 0.0], [5.354, 1.226, 37.277]], "species": ["Zr", "Zr", "Zr", "Rh", "Rh", "Rh", "Zr", "Rh", "Zr", "Zr", "Zr", "Zr", "Zr", "Zr", "Zr", "Zr", "Rh", "Rh", "Ge", "Ge", "Rh", "Rh", "Zr", "Zr", "Ge", "Zr", "Ge", "Ge", "Ge", "Ge", "Ge", "Ge", "Zr", "Ge", "Ge", "Zr", "Ge", "Ge", "Zr", "Ge", "Ge", "Ge", "Ge", "Ge", "Ge", "Ge", "Ge", "Ge", "Ge", "Ge", "Ge", "Ge", "Ge", "Ge", "Ge", "Ge", "Ge", "Ge", "Ge", "Ge", "Ge", "Ge", "Ge", "Ge", "Ge", "Ge", "Ge", "Ge", "Ge", "Ge", "Ge", "Ge", "Ge", "Ge", "Ge", "Ge", "Ge", "Ge", "Ge", "Ge", "Ge", "Ge", "Ge", "Ge", "Ge", "Ge", "Ge", "Ge", "Ge", "Ge", "Ge", "Ge", "Ge", "Ge", "Ge", "Ge", "Ge", "Ge", "Ge", "Ge", "Ge", "Ge", "Ge", "Ge", "Ge", "Ge", "Ge", "Ge", "Ge", "Ge", "Ge", "Ge", "Ge", "Ge", "Ge", "Ge", "Ge", "Ge", "Ge", "Ge", "Ge", "Ge", "Ge", "Ge", "Ge", "Ge", "Ge", "Ge", "Ge", "Ge", "Ge", "Ge", "Ge", "Ge", "Ge", "Ge", "Ge", "Ge", "Ge", "Ge", "Zr", "Ge", "Zr", "Ge", "Ge", "Ge", "Ge", "Ge", "Ge", "Ge", "Ge", "Ge", "Ge", "Zr", "Zr", "Zr", "Zr", "Rh", "Rh", "Rh", "Rh", "Zr", "Zr", "Zr", "Zr", "Zr", "Zr", "Zr", "Zr", "Rh", "Rh", "Rh", "Rh", "Zr", "Zr", "Zr", "Zr", "Zr", "Zr", "Zr", "Zr", "Rh", "Rh", "Rh", "Rh", "Zr", "Zr", "Zr", "Zr", "Zr", "Zr", "Zr", "Zr", "Rh", "Rh", "Rh", "Rh", "Zr", "Zr", "Zr", "Zr"], "cartesian_positions_angstrom": [[-2.853, 2.727, -15.693], [-16.081, 5.586, -16.0], [-12.774, 5.532, -15.957], [-8.619, 1.3, -15.795], [-8.607, 4.075, -15.769], [-18.583, 1.295, -15.696], [-6.084, 2.707, -16.053], [-18.529, 4.146, -15.661], [-4.035, 5.553, -15.668], [-10.812, 2.719, -15.364], [-0.854, 5.531, -15.222], [-14.061, 2.719, -15.377], [-6.924, 5.549, -14.469], [-16.745, 2.714, -14.16], [-20.272, 2.694, -13.787], [-10.04, 5.546, -13.762], [-12.299, 1.288, -13.558], [-2.469, 4.124, -13.207], [-4.898, 3.896, -13.709], [-4.911, 1.514, -13.679], [-2.474, 1.288, -13.288], [-12.384, 4.099, -13.452], [-18.109, 5.62, -13.361], [-14.715, 5.634, -13.306], [-10.462, 2.714, -12.472], [-7.472, 2.702, -12.803], [-0.639, 5.518, -12.4], [-14.321, 2.776, -12.464], [-18.312, 2.546, -11.865], [-8.043, 5.502, -11.952], [-16.393, 4.108, -11.727], [-12.287, 5.531, -11.398], [-5.222, 5.503, -11.51], [-3.166, 4.151, -10.587], [-3.163, 1.426, -10.865], [-0.894, 2.757, -10.666], [-10.87, 1.547, -9.963], [-5.55, 2.636, -10.645], [-10.007, 4.41, -10.306], [-13.967, 1.496, -10.332], [-0.258, 0.122, -9.887], [-15.968, 0.023, -9.939], [-8.457, 1.875, -10.356], [-18.108, 1.223, -9.828], [-7.153, 5.669, -9.558], [-12.143, 4.562, -8.234], [-3.97, 4.232, -8.006], [-2.039, 2.699, -8.098], [-13.936, 2.813, -8.092], [-10.375, 2.915, -7.902], [-0.07, 4.201, -7.974], [-18.051, 2.861, -8.006], [-15.978, 4.194, -7.99], [-5.992, 2.818, -8.11], [-8.091, 4.123, -7.928], [-14.047, 1.419, -6.02], [-10.033, 1.419, -6.02], [-6.02, 1.419, -6.02], [-2.007, 1.419, -6.02], [-18.06, 1.419, -6.02], [-12.04, 0.0, -6.02], [-8.027, 0.0, -6.02], [-4.013, 0.0, -6.02], [0.0, 0.0, -6.02], [-16.053, 0.0, -6.02], [-12.04, 4.257, -4.013], [-8.027, 4.257, -4.013], [-4.013, 4.257, -4.013], [0.0, 4.257, -4.013], [-16.053, 4.257, -4.013], [-10.033, 2.838, -4.013], [-6.02, 2.838, -4.013], [-2.007, 2.838, -4.013], [-18.06, 2.838, -4.013], [-14.047, 2.838, -4.013], [-10.033, 1.419, -2.007], [-6.02, 1.419, -2.007], [-2.007, 1.419, -2.007], [-18.06, 1.419, -2.007], [-14.047, 1.419, -2.007], [-8.027, 0.0, -2.007], [-4.013, 0.0, -2.007], [0.0, 0.0, -2.007], [-16.053, 0.0, -2.007], [-12.04, 0.0, -2.007], [-8.027, 4.257, 0.0], [-4.013, 4.257, 0.0], [0.0, 4.257, 0.0], [-16.053, 4.257, 0.0], [-12.04, 4.257, 0.0], [-6.02, 2.838, 0.0], [-2.007, 2.838, 0.0], [-18.06, 2.838, 0.0], [-14.047, 2.838, 0.0], [-10.033, 2.838, 0.0], [-6.02, 1.419, 2.007], [-2.007, 1.419, 2.007], [-18.06, 1.419, 2.007], [-14.047, 1.419, 2.007], [-10.033, 1.419, 2.007], [-4.013, 0.0, 2.007], [0.0, 0.0, 2.007], [-16.053, 0.0, 2.007], [-12.04, 0.0, 2.007], [-8.027, 0.0, 2.007], [-4.013, 4.257, 4.013], [0.0, 4.257, 4.013], [-16.053, 4.257, 4.013], [-12.04, 4.257, 4.013], [-8.027, 4.257, 4.013], [-2.007, 2.838, 4.013], [-18.06, 2.838, 4.013], [-14.047, 2.838, 4.013], [-10.033, 2.838, 4.013], [-6.02, 2.838, 4.013], [-2.007, 1.419, 6.02], [-18.06, 1.419, 6.02], [-14.047, 1.419, 6.02], [-10.033, 1.419, 6.02], [-6.02, 1.419, 6.02], [0.0, 0.0, 6.02], [-16.053, 0.0, 6.02], [-12.04, 0.0, 6.02], [-8.027, 0.0, 6.02], [-4.013, 0.0, 6.02], [-11.907, 4.167, 7.877], [-4.202, 4.06, 7.826], [-9.794, 2.999, 7.889], [-16.082, 4.217, 8.069], [-20.052, 4.258, 8.121], [-14.021, 2.714, 8.041], [-6.201, 2.629, 8.127], [-2.109, 2.872, 8.173], [-7.862, 4.553, 8.203], [-18.053, 2.709, 8.232], [-11.356, 5.72, 9.689], [-5.027, 5.209, 9.796], [-9.879, 2.071, 10.211], [-13.614, 1.208, 10.15], [-15.85, 5.571, 10.161], [-7.186, 1.045, 10.299], [-19.492, 5.514, 10.264], [-13.578, 4.042, 10.349], [-3.055, 2.48, 10.647], [-17.649, 1.574, 10.623], [-7.204, 3.842, 10.97], [-2.874, 5.358, 10.947], [-0.966, 1.405, 11.454], [-11.161, 3.956, 11.503], [-5.189, 1.043, 12.174], [-18.957, 3.979, 12.174], [-15.312, 3.935, 12.314], [-9.076, 1.009, 12.426], [-11.775, 1.184, 12.444], [-4.724, 3.876, 12.612], [-14.841, 1.157, 12.706], [-1.442, 3.934, 12.85], [-17.219, 2.503, 12.975], [-7.154, 5.302, 13.049], [-7.173, 2.462, 13.109], [-17.166, 5.409, 13.177], [-2.793, 1.067, 13.623], [-9.487, 3.906, 13.6], [-19.49, 1.125, 13.62], [-12.874, 4.034, 13.695], [-5.477, 1.08, 14.978], [-18.736, 3.964, 15.026], [-15.53, 3.986, 15.08], [-8.717, 1.079, 15.16], [-11.115, 2.541, 15.324], [-1.071, 5.364, 15.308], [-11.134, 5.416, 15.317], [-1.064, 2.542, 15.32], [-13.475, 1.192, 15.471], [-3.483, 3.906, 15.48], [-6.796, 3.921, 15.558], [-16.727, 1.165, 15.577], [-9.483, 3.954, 17.087], [-19.449, 1.113, 17.051], [-12.76, 4.009, 17.013], [-2.774, 1.074, 16.958], [-15.03, 2.542, 17.484], [-5.169, 5.312, 17.325], [-15.056, 5.404, 17.476], [-5.152, 2.518, 17.335], [-7.432, 1.104, 17.802], [-17.396, 3.944, 17.783], [-10.76, 1.124, 17.72], [-0.741, 3.947, 17.698], [-13.445, 1.124, 19.254], [-3.398, 3.926, 19.049], [-16.699, 1.112, 19.137], [-6.77, 3.942, 19.129], [-19.087, 5.323, 19.387], [-9.066, 2.531, 19.483], [-19.089, 2.553, 19.386], [-9.074, 5.364, 19.488], [-11.438, 3.96, 19.859], [-1.445, 1.09, 19.626], [-14.855, 3.967, 19.925], [-4.709, 1.074, 19.71]]}}], "notes_on_the_results": {"notes": ["in all of its cells the two crystals have mixed, so the interface isn't abrupt: the barrier there is that of the mixed layer found, and not of the contact's own crystal and face, and the interface energy includes the heat of that reaction, as far as this thin cell and short search let it go", "the search could add or remove atoms at the chemical potentials given, as if from a reservoir, and the interface energy includes what that gained; had the two crystals been their only source, with pure elements left over, the same cells would give −0.07 J/m², or less if those elements reacted in turn"]}, "run_times": ["structure search with the learned potential PET-MAD, 3 runs (197 to 221 atoms): 934 to 1,551 s each on 16 vCPUs (AMD EPYC).", "r²SCAN relaxation in our DFT code, 3 runs (197 to 221 atoms): 242 to 716 s each on 60 vCPUs (AMD EPYC).", "r²SCAN single point in our DFT code (197 atoms): 521 s on 60 vCPUs (AMD EPYC).", "r²SCAN single point in our DFT code, 2 runs (201 to 221 atoms): 234 to 356 s each on 60 vCPUs (AMD EPYC)."]}